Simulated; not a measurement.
{"formula": "Sr2AlGe3", "space_group": "Fmmm", "property": "relaxed structure and formation energy", "method": {"name": "r²SCAN", "program": "dft", "known_error": "On alloys and other crystals with few anions or none in our tests, it missed measured formation enthalpies by 0.05 eV per atom and volumes by 1.5% on average. Its competing phases and elements may have used any of our builds. Put on one zero, their energies agreed within 0.13 meV per atom in nine of ten, but about one magnetic run in fifty ended in another state."}, "notes": ["A learned potential took the relaxation's first steps, and DFT finished it. No distortion of lower symmetry was looked for, except any that an order of spins or orbitals brings, so the crystal may be unstable against one.", "The hull is built from a list of measured and predicted phases of these elements, in the same method. Most of those were relaxed by a learned potential and then loosely by DFT, which in a few left the potential's cell as it was.", "The states at the Fermi level are averaged over about 0.1 eV.", "A label such as Sr1 counts that element's sites, in the structure's order.", "The formation energy is relative to fcc Sr (ferromagnetic in r²SCAN, unlike the real metal; the moments lower that metal by about 8 meV per Sr atom), fcc Al and diamond Ge."], "values": {"formation_energy_eV_per_atom": -0.496, "energy_above_hull_meV_per_atom": 92, "cohesive_energy_eV_per_atom": 3.63, "band_gap_eV": 0.0, "states_at_fermi_level_per_eV_per_atom": 0.44, "unenhanced_sommerfeld_coefficient_mJ_per_K2_per_mol_of_atoms": 1.03, "density_g_per_cm3": 4.55, "volume_Å3_per_atom": 25.53, "magnetic_order": "none", "dimensions_of_bonding": 3, "is_polar": false, "nearest_neighbours_Å": {"Al–Ge": 2.45, "Sr–Ge": 3.29}, "neighbours": {"Sr1": "8 Ge (4 at 3.35 and 4 at 3.46 Å) and 4 Al at 3.46 Å", "Sr2": "10 Ge (2 at 3.29, 4 at 3.45 and 4 at 3.49 Å) and 2 Al at 3.44 Å", "Al": "3 Ge (2 at 2.45 and 1 at 2.49 Å) and 6 Sr (2 at 3.44 and 4 at 3.46 Å)", "Ge1": "1 Al at 2.49 Å, 2 Ge at 2.61 Å and 6 Sr (2 at 3.29 and 4 at 3.46 Å)", "Ge2": "1 Al at 2.45 Å, 2 Ge at 2.51 and 2.61 Å and 6 Sr (2 at 3.35, 2 at 3.45 and 2 at 3.49 Å)"}, "lowest_mixture_of_other_formulas": [{"formula": "Sr3Al2Ge4", "space_group": "C2/m", "share_of_atoms": 0.75, "formation_energy_eV_per_atom": -0.593, "structure_is_from": "the Materials Project"}, {"formula": "SrGe2", "space_group": "P-3m1", "share_of_atoms": 0.25, "formation_energy_eV_per_atom": -0.572, "structure_is_from": "the Materials Project"}], "energy_above_that_mixture_meV_per_atom": 92}, "structure": {"cell": {"a": 8.973, "b": 9.303, "c": 14.681}, "sites": [["Sr", "8f", 0.25, 0.25, 0.25], ["Sr", "8h", 0, 0.2382, 0], ["Al", "8i", 0, 0, 0.335], ["Ge", "8i", 0, 0, 0.1656], ["Ge", "16n", 0.2406, 0, 0.4145]], "relaxed_in": "r²SCAN", "before_relaxation": {"source": "a calculated one from the Alexandria database", "space_group": "Fmmm", "cell": {"a": 9.077, "b": 9.266, "c": 14.87}, "sites": [["Sr", "8f", 0.25, 0.25, 0.25], ["Sr", "8h", 0, 0.2389, 0], ["Al", "8i", 0, 0, 0.3349], ["Ge", "8i", 0, 0, 0.1658], ["Ge", "16n", 0.2409, 0, 0.4146]]}}, "notes_on_the_results": {"notes": ["Another structure of this formula, one from Alexandria in space group Pnma, lies 85 meV per atom below the crystal. That structure has a formation energy of −0.581 eV per atom and 25.7 Å³ per atom, and is listed with 24 atoms in its primitive cell. On its own mesh of k-points, that structure's gap is zero in r²SCAN.", "No moments survive from a start with parallel spins."]}, "run_times": {"relaxation_and_ground_state": ["The learned potential PET-MAD, first guess at the structure, which DFT may not use (12 atoms): 11 s on 4 vCPUs (AMD EPYC).", "r²SCAN single point, 3 runs (12 atoms): from 7 s (128 k-points, light settings) to 13 s (128 k-points, spin-polarised, light settings) on 4 vCPUs (AMD EPYC), summing to 29 s.", "r²SCAN single point (12 atoms, 288 k-points): 15 s on 16 vCPUs (Intel Xeon).", "r²SCAN relaxation, 2 runs (12 atoms): 20 s (147 k-points, 10 steps) and 26 s (288 k-points, 6 steps) on 16 vCPUs (Intel Xeon).", "r²SCAN single point with band energies (12 atoms, 147 k-points, bands at 137 k-points): 17 s on 16 vCPUs (Intel Xeon).", "Together these used 23 vCPU-minutes."]}}